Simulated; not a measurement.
{"formula": "Cu2HfS3", "space_group": "P2_1/m", "property": "effective masses", "method": {"name": "r²SCAN+rVV10 without spin–orbit coupling or phonons, as the bare bands' conductivity masses, averaged over each edge's carriers at 300 K", "program": "The DFT code and BoltzTraP2 26.3.1"}, "notes": ["A carrier's mass is the harmonic mean over directions.", "The distance to the next band is the least at one k-point, among the states within 0.1 eV of the edge.", "Values are capped at 50 mₑ. A heavier mass is only rough, and the interpolation's noise can make it far too light.", "Coordinates of k are in the reciprocal axes of the conventional cell.", "The remaining notes are on the crystal's structure and ground state.", "r²SCAN+rVV10 puts Cu's and Ag's filled d levels too high, so such a compound's gap is typically 0.6 to 1.1 eV too narrow, and can close."], "caution": "Some of these results are doubtful; see the notes after them.", "values": {"electron_mass_mₑ": 0.74, "electron_masses_by_direction_mₑ": {"along b": 0.34, "at 7° from c": 1.1, "at 7° from the normal to the bc plane": 6.7}, "electron_mass_within_layers_mₑ": 0.57, "electron_density_of_states_mass_mₑ": 1.7, "effective_density_of_conduction_states_at_300_K_per_cm3": 5.4e+19, "conduction_bottom_at": "near k = (0.19, 0, −0.41)", "distance_to_the_next_conduction_band_eV": 0.13, "hole_mass_mₑ": 1.2, "hole_masses_by_direction_mₑ": {"along b": 0.41, "at 3° from c": 43, "at 3° from the normal to the bc plane": "over 50"}, "hole_mass_within_layers_mₑ": 0.81, "hole_density_of_states_mass_mₑ": 4.0, "effective_density_of_valence_states_at_300_K_per_cm3": 2e+20, "valence_top_at": "zone-boundary point k = (0.5, 0, 0)", "distance_to_the_next_valence_band_eV": 0.54}, "structure": {"cell": {"a": 6.65, "b": 3.616, "c": 9.596, "beta": 98.03}, "sites": [["Cu", "2e", 0.0789, 0.25, 0.4152], ["Cu", "2e", 0.5926, 0.25, 0.08], ["Hf", "2e", 0.2455, 0.25, 0.7043], ["S", "2e", 0.575, 0.25, 0.8349], ["S", "2e", 0.727, 0.25, 0.4915], ["S", "2e", 0.9363, 0.25, 0.1788]], "relaxed_in": "r²SCAN+rVV10", "starting_structure": "a calculated one from the Alexandria database"}, "ground_state": {"method": "r²SCAN+rVV10", "program": "dft", "energy_above_hull_meV_per_atom": 93, "magnetic_order": "none"}, "notes_on_the_results": {"notes": ["Holes, whose edge lies at the zone-boundary point k = (0.5, 0, 0): 0.41 mₑ along b, 42.9 at 3° from c and 65 at 3° from the normal to the bc plane, with a harmonic mean of 1.21. Within the layers the mass runs from 0.41 mₑ along b to 48.2 along [101], with a harmonic mean of 0.81. Their density-of-states mass, with all bands and valleys, is 4.00 mₑ. At the edge's own wavevector, the next band lies 0.73 eV lower. Among the states within 0.1 eV of the edge, that vertical distance falls to about 0.54 eV.", "The gap of these bands, 0.81 eV, is well under HSE06's with spin–orbit coupling, 1.49, so their edges may be other states than the real ones, or have other shapes.", "The remaining notes are on the crystal's structure and ground state.", "Another structure of this formula, one built by analogy with a form of Tl₂ZrS₃, in space group P2_1/m too but with its atoms arranged differently, lies 91 meV per atom below the crystal."], "on_the_method": {"known_error": "These bands' gap is far from HSE06's, which our tests don't cover, and a light band's mass can then be off by a factor of two or more."}}, "run_times": {"this_property": ["r²SCAN+rVV10 single point with band energies, 6 runs (12 atoms, 100 k-points): from 11 s (bands at 72 k-points) to 19 s (bands at 320 k-points) on 16 vCPUs (AMD EPYC), summing to 91 s.", "r²SCAN+rVV10 single point with band energies (12 atoms, 100 k-points, bands at 1 k-point): 16 s on 4 vCPUs (AMD EPYC).", "BoltzTraP2, band interpolation and Boltzmann transport (12 atoms, 3 bands, 543 irreducible k-points): 30 s on 4 vCPUs (AMD EPYC).", "Together these used 27 vCPU-minutes."]}}